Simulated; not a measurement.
{"formula": "LaZnPO", "space_group": "P4/nmm", "property": "band gap", "method": {"name": "HSE06, without phonons or spin–orbit coupling, but for the values that name the coupling", "program": "dft", "known_error": "In our tests on 150 semiconductors to which it gave 1 to 4 eV, HSE06 missed the measured gap by 0.3 eV on average, and was up to about 1 eV too narrow in ionic ones."}, "values": {"band_gap_eV": 1.43, "gap_type": "direct", "valence_top_at": "Γ", "conduction_bottom_at": "Γ", "least_direct_gap_eV": 1.43, "band_gap_with_spin_orbit_eV": 1.4}, "measured": ["The measured optical gap is about 1.7 eV, at an unstated temperature, by optical spectroscopy, on a film, taken here to be of the form with space group P4/nmm (Kayanuma et al., Thin Solid Films, 2007).", "A measured optical gap includes the effect of vibrations, which usually narrow it, by as much as 1 eV in the widest gaps. The exciton's binding lowers it too, and only some calculations include that. It can lie above a calculated one where the gap is indirect or forbidden, or where it is read from a Tauc plot, which depends on the kind of transition that is assumed.", "Measured: band gap 1.5 eV (approximate)."], "structure": {"origin_choice": 2, "cell": {"a": 4.028, "c": 8.942}, "sites": [["La", "2c", 0.25, 0.25, 0.3608], ["Zn", "2a", 0.75, 0.25, 0], ["P", "2c", 0.25, 0.25, 0.8388], ["O", "2b", 0.75, 0.25, 0.5]], "relaxed_in": "r²SCAN", "starting_structure": "a calculated one from the Materials Project"}, "ground_state": {"method": "r²SCAN", "program": "dft", "energy_above_hull_meV_per_atom": 0, "band_gap_eV": 0.91, "magnetic_order": "none"}, "notes_on_the_results": {"notes": ["The gap with spin–orbit coupling is HSE06's, less the 0.03 eV that the coupling takes from the gap in r²SCAN on this structure."]}, "run_times": {"this_property": ["HSE06 single point with band energies (8 atoms, 147 k-points, bands at 2 k-points): 43 s on 16 vCPUs (AMD EPYC).", "r²SCAN+SOC single point with band energies (8 atoms, 100 k-points, with a search for the band edges): 36 s on 16 vCPUs (AMD EPYC).", "Together these used 21 vCPU-minutes.", "Of these, the runs added for a study of the band edges with spin–orbit coupling used 9.6 vCPU-minutes."]}}